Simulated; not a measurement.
{"title": "CCl₄(g) → CCl₃* + Cl*, at a threefold atom at the trench's edge and the dimer atom that it bears (bare Ga and bare As) on GaAs(001)-β2(2×4)", "sort": "dissociative adsorption", "process": "epitaxy on GaAs from the vapour, or its doping, pretreatment or contamination", "equation": "CCl₄(g) → CCl₃* + Cl*", "surface": "GaAs(001)-β2(2×4): two As dimers on top and one in a trench. It is clean. The site is a threefold atom at the trench's edge and the dimer atom that it bears (Ga and As), which are bare. In the equation, * marks a group on the surface.", "molecules": ["carbon tetrachloride"], "series": [{"series": "dissociative adsorption, as the reaction changes (crystal: GaAs; face: (001)-β2(2×4); cover of the other sites: none; at a threefold atom at the trench's edge and the dimer atom that it bears (bare Ga and bare As))", "what_changes": "the reaction", "here": "CCl₄(g) → CCl₃* + Cl*"}, {"series": "dissociative adsorption, as the site changes (reaction: CCl₄(g) → CCl₃* + Cl*; crystal: GaAs; face: (001)-β2(2×4); cover of the other sites: none)", "what_changes": "the site", "here": "at a threefold atom at the trench's edge and the dimer atom that it bears (bare Ga and bare As)"}, {"series": "dissociative adsorption, as the crystal changes (reaction: CCl₄(g) → CCl₃* + Cl*; face: (001)-β2(2×4); cover of the other sites: none; site: a threefold atom at the trench's edge and the dimer atom that it bears)", "what_changes": "the crystal", "here": "GaAs, at a threefold atom at the trench's edge and the dimer atom that it bears (bare Ga and bare As)"}], "method": {"slab": "The slab has 7 atomic layers, and was built at the bulk's r²SCAN+rVV10 lattice constants. Its lowest two layers are held, as is the underside's ending of H on three dangling bonds in four. The top's reconstruction and cover were chosen, and weren't tested against others. For this record DFT relaxed all but the 56 held atoms of the slab's 124 (Ga₄₄As₅₆H₂₄), in a periodic cell of 15.97 by 15.97 Å at 90° (2.55 nm²) that is 25 Å high.", "dft": "Plane-wave PAW DFT in our DFT code, with a cutoff of 510 eV (around which the plane waves fade out), the single k-point (0.25, 0.25), Gaussian smearing of 0.02 eV and a dipole correction. Each gas is one molecule in a box, at the same cutoff. Structures were converged on r²SCAN+rVV10's own forces, to 0.03 eV/Å unless a doubt says otherwise, by our optimiser, in which a learned potential only chooses the next point. Each energy is then a single point with a search for lower electronic states, magnetic ones included. The values in HSE06-D3(BJ), rev-vdW-DF2 and RPBE are such single points on r²SCAN+rVV10's structures, and not those methods' own minima or saddles. RPBE has no dispersion term, so can put a state that dispersion binds, as it does a large adsorbed molecule, far too high.", "search": "Paths were searched with the potential PET-MAD (PET-MAD-S 1.6, learned from r²SCAN without spin), with D3(BJ) added. From 2 choices of reacting atoms it relaxed 94 poses with the bonds half made, tried to climb from 0 of them to saddles, and drove the bonds from 10 other starts, and found 3 paths, repeats included. The choices were of these sorts: CCl₃ goes to the Ga atom and Cl to the As atom; CCl₃ goes to the As atom and Cl to the Ga atom. One of the lowest paths was then tried in DFT. Each saddle has a negative curvature in DFT, and was followed down on both sides. A lower path, or another reaction altogether, may exist. Any barrier between the gas and the path's start wasn't searched for in DFT.", "zero_point_terms": "They are harmonic, from the vibrations of 11 atoms at and around the reacting bonds, with all the others held. Each is for r²SCAN+rVV10's own states, and needn't suit a method whose value is between others.", "warnings": "The optimiser's points go through the program's interface for dynamics, which can warn of a trajectory's energy whenever the search jumps to an unrelated structure. A real change of electronic state at a given structure shows against its single point, and is then listed as a doubt."}, "known_errors": ["This sort of step missed our check against measurements. Against 3 measured activation energies of hydrides' and HCl's sticking on Si(001) and Ge(001), with zero-point terms added and the lowest of our mechanisms for each, r²SCAN+rVV10 was off by 0.33 eV on average (98% of their mean size), and too low in each. On the same structures the error was 0.26 eV (77%) in HSE06-D3(BJ), 0.21 eV (62%) in rev-vdW-DF2, 0.19 eV (57%) in RPBE. An apparent activation energy of sticking is only a rough measure of the saddle's energy from the gas.", "In 94 random steps of this kind, a second search with two to four times the tries found a path more than 0.1 eV lower, or one with no barrier, in 6, where barriers averaged 1.0 eV. Six slower ones hadn't ended, and neither search can find a mechanism that wasn't among its routes.", "On our structures, mostly of non-metals, VASP's single points repeated 133 of r²SCAN+rVV10's barriers to 0.008 eV on average (1% of their mean size), and 159 reaction energies to 0.012 eV (1%). A finer k-mesh moved such values by under 0.01 eV on average (under 1%), and by 0.17 eV at most.", "Energies are electronic ones, extrapolated to no smearing, with no zero-point, thermal or entropy terms and no spin–orbit coupling. They hold for this slab and coverage, and the slab's size wasn't varied for this case."], "doubts": ["Some of these results are doubtful; see the notes after them."], "reacting_bonds": {"site_and_mechanism": "CCl₃ goes to the As atom and Cl to the Ga atom", "bonds_to_form": ["C125–As4", "Cl126–Ga14"], "bonds_to_break": ["C125–Cl126"]}, "outcome": "Two saddles were found on the path.", "values": [{"quantity": "barrier", "definition": "The energy of saddle 1 less that of the adsorbed complex. It's the path's largest rise from a minimum to a later saddle. The path itself starts 0.04 eV above the latter, and no barrier between those two was calculated. In rev-vdW-DF2, another of the path's saddles or minima gives a larger value, which is the one given.", "eV": {"r²SCAN+rVV10": 0.32, "HSE06-D3(BJ)": 0.58, "rev-vdW-DF2": 0.37, "RPBE": 0.44}, "agreement": "The slab's 3 methods with dispersion span 0.26 eV, or 81% of r²SCAN+rVV10's value.", "zero_point_term_to_add_eV": {"r²SCAN+rVV10": -0.01}}, {"quantity": "saddle's energy from the gas", "definition": "The energy of saddle 1 less that of the reactants apart. It's negative where the saddle lies below the gas's level. In rev-vdW-DF2, another of the path's saddles or minima gives a larger value, which is the one given.", "eV": {"r²SCAN+rVV10": -0.2, "HSE06-D3(BJ)": -0.08, "rev-vdW-DF2": -0.09, "RPBE": 0.72}, "agreement": "The slab's 3 methods with dispersion agree on the sign, and span 0.12 eV, or 60% of r²SCAN+rVV10's value. RPBE, without dispersion, has the opposite sign to r²SCAN+rVV10.", "zero_point_term_to_add_eV": {"r²SCAN+rVV10": 0.0}}, {"quantity": "reverse barrier", "definition": "The energy of saddle 1 less that of the path's end. It's the largest such rise on the way back from the path's end. In rev-vdW-DF2, another of the path's saddles or minima gives a larger value, which is the one given.", "eV": {"r²SCAN+rVV10": 2.08, "HSE06-D3(BJ)": 2.38, "rev-vdW-DF2": 1.89, "RPBE": 1.84}, "agreement": "The slab's 3 methods with dispersion span 0.49 eV, or 24% of r²SCAN+rVV10's value.", "zero_point_term_to_add_eV": {"r²SCAN+rVV10": -0.02}}, {"quantity": "largest rise", "definition": "Each method's own largest rise from one state to a later one, between the reactants and the products, among the states that it calculated. In r²SCAN+rVV10 it's from the adsorbed complex to saddle 1.", "eV": {"r²SCAN+rVV10": 0.32, "HSE06-D3(BJ)": 0.58, "rev-vdW-DF2": 0.37, "RPBE": 0.72}, "agreement": "The slab's 3 methods with dispersion span 0.26 eV, or 81% of r²SCAN+rVV10's value.", "zero_point_term_to_add_eV": {"r²SCAN+rVV10": -0.01}}, {"quantity": "adsorption energy", "definition": "The energy of the adsorbed complex less that of the reactants apart. It's negative where the gas binds, before it reacts. Only places near the reacting sites were searched.", "eV": {"r²SCAN+rVV10": -0.53, "HSE06-D3(BJ)": -0.66, "rev-vdW-DF2": -0.46, "RPBE": 0.28}, "agreement": "The slab's 3 methods with dispersion agree on the sign, and span 0.20 eV, or 38% of r²SCAN+rVV10's value. RPBE, without dispersion, has the opposite sign to r²SCAN+rVV10.", "zero_point_term_to_add_eV": {"r²SCAN+rVV10": 0.01}}, {"quantity": "reaction energy", "definition": "The energy of the path's end less that of the reactants apart. It's negative where the step releases energy. The product is the minimum in which this path ends, and may not be the lowest.", "eV": {"r²SCAN+rVV10": -2.28, "HSE06-D3(BJ)": -2.46, "rev-vdW-DF2": -1.98, "RPBE": -1.12}, "agreement": "The slab's 3 methods with dispersion agree on the sign, and span 0.48 eV, or 21% of r²SCAN+rVV10's value. RPBE, without dispersion, has the same sign as r²SCAN+rVV10.", "zero_point_term_to_add_eV": {"r²SCAN+rVV10": 0.02}}], "rate_constants": {"about": "log₁₀ of rates in s⁻¹ over one saddle at one site, by harmonic transition-state theory. Each takes its method's energies, and r²SCAN+rVV10's quantum vibrations of the atoms that the zero-point terms cover, with those under 50 cm⁻¹ raised to that. The spread is that of the methods with dispersion. It isn't the whole error, since tunnelling, other paths, anharmonic motion and the other atoms' entropy are left out. None is given where a barrier is too low for the theory, or from a molecule that the method binds by under 3kT. They haven't been checked against measurements, and aren't rates of growth or etching.", "tables": [{"of": "From the gas over saddle 1. It's for a free site and an ideal gas at 1 Torr, and holds while adsorbed molecules mostly desorb again. None is given where they would mostly fill the site.", "rates": [{"celsius": 400, "log10_per_second": {"r²SCAN+rVV10": 3.2, "HSE06-D3(BJ)": 2.3, "rev-vdW-DF2": 2.5, "RPBE": -3.7}, "spread_in_decades": 0.9}, {"celsius": 550, "log10_per_second": {"r²SCAN+rVV10": 3.1, "HSE06-D3(BJ)": 2.4, "rev-vdW-DF2": 2.5, "RPBE": -2.5}, "spread_in_decades": 0.7}, {"celsius": 700, "log10_per_second": {"r²SCAN+rVV10": 3.1, "HSE06-D3(BJ)": 2.5, "rev-vdW-DF2": 2.6, "RPBE": -1.7}, "spread_in_decades": 0.6}]}, {"of": "From the adsorbed complex over saddle 1. The molecule can desorb instead, so this doesn't rank gases by how readily they react.", "rates": [{"celsius": 400, "log10_per_second": {"r²SCAN+rVV10": 10.2, "HSE06-D3(BJ)": 8.3, "rev-vdW-DF2": 10.0, "RPBE": null}, "spread_in_decades": 1.9}, {"celsius": 550, "log10_per_second": {"r²SCAN+rVV10": 10.6, "HSE06-D3(BJ)": 9.0, "rev-vdW-DF2": 10.4, "RPBE": null}, "spread_in_decades": 1.6}, {"celsius": 700, "log10_per_second": {"r²SCAN+rVV10": 10.9, "HSE06-D3(BJ)": 9.6, "rev-vdW-DF2": 10.8, "RPBE": null}, "spread_in_decades": 1.3}]}, {"of": "Backwards from the path's end over saddle 1.", "rates": [{"celsius": 400, "log10_per_second": {"r²SCAN+rVV10": -2.4, "HSE06-D3(BJ)": -4.6, "rev-vdW-DF2": -0.8, "RPBE": -0.6}, "spread_in_decades": 3.8}, {"celsius": 550, "log10_per_second": {"r²SCAN+rVV10": 0.5, "HSE06-D3(BJ)": -1.4, "rev-vdW-DF2": 1.7, "RPBE": 1.9}, "spread_in_decades": 3.1}, {"celsius": 700, "log10_per_second": {"r²SCAN+rVV10": 2.4, "HSE06-D3(BJ)": 0.9, "rev-vdW-DF2": 3.5, "RPBE": 3.7}, "spread_in_decades": 2.6}]}]}, "notes": ["Where two minima follow each other on the path, the saddle between them wasn't located. They can differ in conformation or in bonding.", "HSE06-D3(BJ)'s values are less sure, since the program warned of saddle 2 (gap may close)."], "states": {"about": "All of these are r²SCAN+rVV10's, unless a key names another method. An atom's number is its place in the cell, and a bonded neighbour is any atom within about 1.3 times the sum of the covalent radii, which at a saddle can be a mere contact. Energies count from the surface before the step, with any arriving gas far away. An imaginary wavenumber is from DFT's curvature along a direction that the optimiser's model gave, so its size is a lower limit. Bader's charges are left out where their basins were doubtful, and on a slab with covalent bonds between like atoms, where their signs can mislead. Löwdin's are on another scale, and are too positive by the electrons that their orbitals miss, as their mean shows. Atoms' moments are Hirshfeld's. A slab's gap and edges are those of the whole thin slab at its k-points, surface states and underside included, so they aren't the material's own. Those points omit Γ, so they can overstate even the slab's gap, and serve only to compare states. Where a molecule has no bound empty level, its LUMO is a state of its box. The dipole is the whole cell's, and is positive where its positive end is on top.", "in_order": [{"state": "the surface before the step", "is": "a minimum", "bonded_neighbours_Å": {"As4": "Ga14 2.39, Ga13 2.52, As6 2.51", "Ga14": "As4 2.39, As31 2.41, As27 2.46"}, "loewdin_charges_e": {"As4": -0.03, "Ga14": 0.23, "mean of all atoms": 0.03}, "gap_eV": {"r²SCAN+rVV10": 1.57, "HSE06-D3(BJ)": 2.01}, "band_edges_from_the_vacuum_eV": {"r²SCAN+rVV10": {"highest_filled": -5.35, "lowest_empty": -3.77}, "HSE06-D3(BJ)": {"highest_filled": -5.56, "lowest_empty": -3.55}}, "dipole_e_Å": -0.84}, {"state": "the arriving gas", "is": "a molecule of CCl₄", "lengths_Å": {"C125–Cl126": 1.77}, "bonded_neighbours_Å": {"C125": "Cl126 1.77, Cl128 1.77, Cl129 1.77, Cl127 1.77", "Cl126": "C125 1.77"}, "loewdin_charges_e": {"C125": 0.1, "Cl126": 0.04, "mean of all atoms": 0.05}, "homo_lumo_gap_eV": {"r²SCAN+rVV10": 5.31, "HSE06-D3(BJ)": 6.55}}, {"state": "the adsorbed complex", "is": "a minimum off the path, the lowest that was found with the gas whole, which may lie at another site", "energy_eV": -0.53, "lengths_Å": {"C125–Cl126": 1.76, "Cl128–Ga14": 3.04, "Cl129–Ga17": 3.49}, "bonded_neighbours_Å": {"Ga14": "As4 2.40, As31 2.41, As27 2.47", "Ga17": "As6 2.39, As31 2.41, As35 2.46", "C125": "Cl127 1.76, Cl126 1.76, Cl129 1.78, Cl128 1.80", "Cl126": "C125 1.76", "Cl128": "C125 1.80", "Cl129": "C125 1.78"}, "loewdin_charges_e": {"Ga14": 0.18, "Ga17": 0.2, "C125": 0.09, "Cl126": 0.07, "Cl128": 0.1, "Cl129": 0.07, "mean of all atoms": 0.03}, "gap_eV": {"r²SCAN+rVV10": 1.57, "HSE06-D3(BJ)": 2.01}, "dipole_e_Å": -0.69}, {"state": "the path's start", "is": "a minimum", "energy_eV": -0.49, "lengths_Å": {"C125–As4": 4.89, "Cl126–Ga14": 3.43, "C125–Cl126": 1.78}}, {"state": "saddle 1", "is": "a saddle", "energy_eV": -0.2, "lengths_Å": {"C125–As4": 4.61, "Cl126–Ga14": 2.36, "C125–Cl126": 2.39}, "angles_deg": {"Cl126–C125–As4": 58, "C125–Cl126–Ga14": 106}, "imaginary_wavenumber_per_cm": 141, "bonded_neighbours_Å": {"As4": "Ga14 2.44, Ga13 2.49, As6 2.51", "Ga14": "Cl126 2.36, As4 2.44, As31 2.45, As27 2.50", "C125": "Cl129 1.69, Cl128 1.70, Cl127 1.70", "Cl126": "Ga14 2.36"}, "loewdin_charges_e": {"As4": -0.08, "Ga14": 0.19, "C125": 0.01, "Cl126": -0.19, "mean of all atoms": 0.03}, "moments_muB": {"cell": 0.0, "C125": 0.14}, "gap_eV": {"r²SCAN+rVV10": 0.08, "HSE06-D3(BJ)": 0.42}, "dipole_e_Å": -0.57}, {"state": "intermediate 1", "is": "a minimum", "energy_eV": -0.5, "lengths_Å": {"C125–As4": 5.47, "Cl126–Ga14": 2.23, "C125–Cl126": 3.38}}, {"state": "intermediate 2", "is": "a minimum", "energy_eV": -0.48, "lengths_Å": {"C125–As4": 4.17, "Cl126–Ga14": 2.18, "C125–Cl126": 6.62}}, {"state": "saddle 2", "is": "a saddle", "energy_eV": -0.27, "lengths_Å": {"C125–As4": 3.48, "Cl126–Ga14": 2.2, "C125–Cl126": 5.87}, "angles_deg": {"Cl126–C125–As4": 39, "C125–Cl126–Ga14": 65}, "imaginary_wavenumber_per_cm": 365, "bonded_neighbours_Å": {"As4": "Ga14 2.45, Ga13 2.47, As6 2.50", "Ga14": "Cl126 2.20, As4 2.45, As31 2.46, As27 2.52", "C125": "Cl128 1.66, Cl127 1.67, Cl129 1.68", "Cl126": "Ga14 2.20"}, "loewdin_charges_e": {"As4": -0.1, "Ga14": 0.26, "C125": -0.05, "Cl126": -0.32, "mean of all atoms": 0.03}, "moments_muB": {"cell": 1.23, "C125": 0.41, "Cl127": 0.11}, "gap_eV": {"r²SCAN+rVV10": 0.01, "HSE06-D3(BJ)": 0.07}, "dipole_e_Å": -0.77}, {"state": "the path's end", "is": "a minimum", "energy_eV": -2.28, "lengths_Å": {"C125–As4": 2.01, "Cl126–Ga14": 2.17, "C125–Cl126": 4.27}, "bonded_neighbours_Å": {"As4": "C125 2.01, As6 2.47, Ga14 2.51, Ga13 2.53", "Ga14": "Cl126 2.17, As31 2.44, As27 2.47, As4 2.51", "C125": "Cl127 1.76, Cl128 1.77, Cl129 1.79, As4 2.01", "Cl126": "Ga14 2.17"}, "loewdin_charges_e": {"As4": 0.32, "Ga14": 0.26, "C125": -0.07, "Cl126": -0.28, "mean of all atoms": 0.03}, "gap_eV": {"r²SCAN+rVV10": 1.55, "HSE06-D3(BJ)": 1.99}, "dipole_e_Å": -0.87}]}, "structures": {"about": "Positions in Å of the reacting groups and the atoms that hold them, with the vacuum along +z. The slab is periodic in its plane, so two bonded atoms may be printed a cell apart. The minima and saddles are r²SCAN+rVV10's.", "the path's start": "As4 8.02 6.73 15.61; As6 8.01 9.24 15.62; Ga13 6.07 6.19 14.10; Ga14 9.49 6.12 13.83; As27 10.06 3.98 12.76; As31 10.15 7.99 12.44; C125 11.86 3.87 16.61; Cl126 12.31 5.27 15.59; Cl127 12.89 3.85 18.04; Cl128 10.17 4.01 17.08; Cl129 12.11 2.36 15.70", "saddle 1": "As4 8.02 6.73 15.61; As6 8.02 9.23 15.63; Ga13 6.10 6.20 14.12; Ga14 9.76 6.14 14.00; As27 10.06 3.99 12.76; As31 10.14 7.97 12.43; C125 11.85 4.38 16.65; Cl126 11.86 6.19 15.09; Cl127 12.73 5.12 17.91; Cl128 10.19 4.15 16.91; Cl129 12.65 3.17 15.78", "saddle 2": "As4 8.02 6.72 15.57; As6 8.02 9.22 15.62; Ga13 6.11 6.20 14.09; Ga14 9.90 6.15 14.10; As27 10.06 4.02 12.78; As31 10.11 7.95 12.43; C125 7.08 5.09 18.50; Cl126 11.81 6.17 15.20; Cl127 8.23 6.04 19.26; Cl128 5.51 5.62 18.35; Cl129 7.52 3.63 17.82", "the path's end": "As4 8.05 6.88 15.21; As6 8.04 9.32 15.60; Ga13 5.93 6.15 14.05; Ga14 10.10 6.11 13.99; As27 10.08 3.97 12.76; As31 10.14 7.98 12.41; C125 8.11 6.18 17.09; Cl126 11.92 6.16 15.17; Cl127 9.60 6.66 17.91; Cl128 6.71 6.74 18.03; Cl129 8.05 4.39 16.92"}, "notes_on_the_results": {"doubts": ["In at least one state a carrier lies partly on the slab's held underside, so the energies may differ from a thick crystal's.", "A lower electronic state turned up at intermediate 1 and intermediate 2, and was relaxed there. The path itself was followed in a higher one.", "In saddle 2 the total moment doesn't fit the number of electrons, since levels are partly filled. That is no true spin state of one reacting site.", "The total spin changes between intermediate 2 and saddle 2. The crossing between the spin states wasn't calculated, and may lie higher or slow the step.", "The total spin changes between saddle 2 and the path's end. The crossing between the spin states wasn't calculated, and may lie higher or slow the step.", "The single point of saddle 1 has a force of 0.20 eV/Å, where the run that made its structure had 0.02. That run had no spin, and the single point has moments.", "The single point of saddle 2, whose energy is the one used, lies 0.20 eV below the run that made its structure, so the two are probably in different electronic states."]}, "run_times": ["relaxations with the learned potential PET-MAD and D3(BJ) (124 atoms): 31 s on 8 vCPUs (AMD EPYC).", "search for the step's paths with the learned potential PET-MAD and D3(BJ) (129 atoms): 3,235 s on 16 vCPUs (AMD EPYC).", "r²SCAN+rVV10 relaxation in our DFT code, with the learned potential PET-MAD choosing the steps, 6 runs (124 to 129 atoms): 70 to 1,644 s each on 16 vCPUs (AMD EPYC, Intel Xeon).", "r²SCAN+rVV10 single point in our DFT code, with a search for lower electronic states, 12 runs (124 to 129 atoms): 188 to 4,043 s each on 16 vCPUs (AMD EPYC, Intel Xeon, Intel Xeon 6975P-C).", "r²SCAN+rVV10 relaxation of a molecule in our DFT code, with the learned potential PET-MAD choosing the steps (5 atoms): 31 s on 8 vCPUs (Intel Xeon).", "r²SCAN+rVV10 single point of a molecule in our DFT code, with a search for lower electronic states (5 atoms): 38 s on 8 vCPUs (Intel Xeon).", "r²SCAN+rVV10 search for saddles and their ends in our DFT code, with the learned potential PET-MAD choosing the steps (129 atoms): 4,408 s on 16 vCPUs (AMD EPYC).", "a run of our DFT code that needed more memory (129 atoms): 2,469 s on 16 vCPUs (Intel Xeon).", "r²SCAN+rVV10 search for saddles and their ends in our DFT code, with the learned potential PET-MAD choosing the steps (129 atoms): 19,681 s on 32 vCPUs (Intel Xeon).", "rev-vdW-DF2 single point of a molecule in our DFT code, with a search for lower electronic states (5 atoms): 46 s on 8 vCPUs (Intel Xeon).", "RPBE single point of a molecule in our DFT code, with a search for lower electronic states (5 atoms): 25 s on 8 vCPUs (Intel Xeon).", "HSE06-D3(BJ) single point of a molecule in our DFT code, with a search for lower electronic states (5 atoms): 46 s on 8 vCPUs (Intel Xeon).", "rev-vdW-DF2 single point in our DFT code, with a search for lower electronic states (124 atoms): 120 s on 16 vCPUs (AMD EPYC).", "RPBE single point in our DFT code, with a search for lower electronic states (124 atoms): 113 s on 16 vCPUs (AMD EPYC).", "HSE06-D3(BJ) single point in our DFT code, with a search for lower electronic states (124 atoms): 36 s on one H200.", "rev-vdW-DF2 single points on 4 structures in our DFT code, with a search for lower electronic states (129 atoms): 1,944 s on 16 vCPUs (Intel Xeon).", "RPBE single points on 4 structures in our DFT code, with a search for lower electronic states (129 atoms): 1,230 s on 16 vCPUs (AMD EPYC).", "HSE06-D3(BJ) single points on 4 structures in our DFT code, with a search for lower electronic states (129 atoms): 175 s on one H100.", "r²SCAN+rVV10 force constants by finite differences in our DFT code, 5 runs (124 to 129 atoms): 2,164 to 4,597 s each on 16 vCPUs (Intel Xeon).", "r²SCAN+rVV10 force constants by finite differences in our DFT code (5 atoms): 193 s on 8 vCPUs (Intel Xeon)."]}